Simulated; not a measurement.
{"formula": "NH4La(C2O4)2", "space_group": "P2_1/c", "property": "refractive index and optical absorption", "method": {"name": "r²SCAN+rVV10 by independent particles, moved to HSE06's gap, without excitons, local fields, phonons or spin–orbit coupling", "program": "dft", "known_error": "In our tests on 54 crystals with direct gaps over 1.2 eV, it missed the refractive index measured below the gap by 3% on average, while Abbe numbers were about a quarter too high, and absorption near the edge was often only half the measured."}, "notes": ["Coordinates of k are in the reciprocal axes of the conventional cell.", "The remaining notes are on the crystal's structure and ground state.", "The gap in r²SCAN+rVV10 is typically 20 to 30% too narrow, by our tests."], "structure": {"cell": {"a": 5.452, "b": 15.59, "c": 8.844, "beta": 89.61}, "sites": [["N", "4e", 0.0867, 0.1311, 0.318], ["H", "4e", 0.0202, 0.6343, 0.2772], ["H", "4e", 0.0165, 0.6059, 0.0938], ["H", "4e", 0.1446, 0.1919, 0.3475], ["H", "4e", 0.2372, 0.0933, 0.2991], ["La", "4e", 0.4265, 0.5988, 0.6866], ["C", "4e", 0.0943, 0.0297, 0.9623], ["C", "4e", 0.3302, 0.7254, 0.3863], ["C", "4e", 0.4005, 0.5279, 0.0394], ["C", "4e", 0.4323, 0.2374, 0.5435], ["O", "4e", 0.042, 0.0648, 0.8399], ["O", "4e", 0.2383, 0.7342, 0.7785], ["O", "4e", 0.2463, 0.6573, 0.4427], ["O", "4e", 0.241, 0.561, 0.9563], ["O", "4e", 0.2954, 0.0379, 0.0307], ["O", "4e", 0.3445, 0.2238, 0.9317], ["O", "4e", 0.3465, 0.1706, 0.6022], ["O", "4e", 0.4169, 0.5357, 0.1806]], "relaxed_in": "r²SCAN+rVV10", "starting_structure": "a calculated one from the Materials Project"}, "values": {"refractive_index_at_long_wavelengths": 1.67, "electronic_permittivity": 2.8, "refractive_index_at_589_nm": 1.7, "refractive_index_at_589_nm_by_polarisation": {"at 29° from a": 1.6, "along b": 1.68, "at 28° from c": 1.8}, "birefringence_at_long_wavelengths": 0.183, "birefringence_at_589_nm": 0.196, "abbe_number": 47, "onset_of_direct_absorption_at_1_per_μm_eV": 5.14, "onset_above_band_gap_eV": 0.27, "onset_of_direct_absorption_at_10_per_μm_eV": 6.1, "direct_absorption_at_589_nm_per_μm": 0, "efficiency_of_an_ideal_solar_cell_0.5_μm_thick_by_direct_absorption_percent": 0.0}, "ground_state": {"method": "r²SCAN+rVV10", "program": "dft", "energy_above_hull_meV_per_atom": 50, "magnetic_order": "none"}, "notes_on_the_results": {"notes": ["Every transition is moved up by 1.31 eV, which makes the least direct gap 4.90 eV, as in HSE06. The band gap in HSE06 is 4.87 eV, and without phonons nothing is absorbed between the two.", "The transition across r²SCAN+rVV10's least direct gap, at the zone-boundary point k = (0.5, 0, 0), is forbidden or nearly so: its Kane energy 2|p|²/m is under 0.01 eV. The first transition at that point whose mean Kane energy is 1 eV or more lies 1.35 eV higher.", "Some polarisation reaches 1 per μm at 5.01 eV, and at 5.30 eV all of them do, a spread of 0.28 eV. The first polarisation lies along b and the last at 23° from c, 90° apart.", "Up to 12 eV, the mean ε₂, smoothed by 0.1 eV, has peaks of 2.3 at 7.2 eV and 3.9 at 9.4 eV.", "Local fields, which are strong in a molecule or a molecular ion, would lower the index most along its bonds, and can halve the birefringence, though they hardly changed a carbonate's. r²SCAN+rVV10 misplaces the f levels of La, so the transitions from or to them are unreliable.", "The onsets share the error of HSE06's gap. In our tests on crystals other than halides to which it gave 4 to 6 eV, HSE06 missed 14 measured band gaps by 0.4 eV on average, nearly always too narrow, and 28 edges of absorption by as much, either way."]}, "run_times": {"this_property": ["HSE06 single point with band energies (72 atoms, 8 k-points, bands at 4 k-points): 66 s on 32 vCPUs (Intel Xeon).", "r²SCAN+rVV10 single point with independent-particle optics (72 atoms, 24 k-points, 394 bands, k·p interpolation between the k-points): 85 s on 16 vCPUs (AMD EPYC).", "r²SCAN+rVV10 single point with independent-particle optics (72 atoms, 24 k-points, 1 k-point for the optics, 158 empty bands): 69 s on 16 vCPUs (AMD EPYC).", "Together these used 76 vCPU-minutes."]}}